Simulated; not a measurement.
{"formula": "CaLaY2Se4", "space_group": "P2/m", "property": "relaxed structure and formation energy", "method": {"name": "r²SCAN+rVV10", "program": "dft"}, "notes": ["A learned potential took the relaxation's first steps, and DFT finished it. No distortion of lower symmetry was looked for, except any that an order of spins or orbitals brings, so the crystal may be unstable against one.", "The hull is built from a list of measured and predicted phases of these elements, in the same method. Most of those were relaxed by a learned potential and then loosely by DFT, which in a few left the potential's cell as it was.", "In our tests the cohesive energies of 22 transition metals missed by 0.4 eV per atom on average, and a compound carries its elements' errors in proportion.", "The states at the Fermi level are averaged over about 0.1 eV.", "A label such as Y1 counts that element's sites, in the structure's order.", "The formation energy is relative to fcc Ca, double hcp La, hcp Y (ferromagnetic in r²SCAN+rVV10, unlike the real metal; the moments lower that metal by about 40 meV per Y atom) and trigonal Se.", "Our list of phases has no other structure of this formula, so none was compared."], "structure": {"cell": {"a": 7.19, "b": 4.124, "c": 7.193, "beta": 109.19}, "sites": [["Ca", "1a", 0, 0, 0], ["La", "1f", 0, 0.5, 0.5], ["Y", "1e", 0.5, 0.5, 0], ["Y", "1g", 0.5, 0, 0.5], ["Se", "2m", 0.263, 0, 0.7618], ["Se", "2n", 0.2585, 0.5, 0.2462]], "relaxed_in": "r²SCAN+rVV10", "before_relaxation": {"source": "a calculated one from the Alexandria database", "space_group": "P2/m", "cell": {"a": 7.238, "b": 4.146, "c": 7.244, "beta": 109.1}, "sites": [["Ca", "1a", 0, 0, 0], ["La", "1f", 0, 0.5, 0.5], ["Y", "1e", 0.5, 0.5, 0], ["Y", "1g", 0.5, 0, 0.5], ["Se", "2m", 0.262, 0, 0.761], ["Se", "2n", 0.2583, 0.5, 0.247]]}}, "values": {"formation_energy_eV_per_atom": -2.156, "energy_above_hull_meV_per_atom": 22, "cohesive_energy_eV_per_atom": 5.4, "band_gap_eV": 0.0, "states_at_fermi_level_per_eV_per_atom": 0.43, "unenhanced_sommerfeld_coefficient_mJ_per_K2_per_mol_of_atoms": 1.01, "density_g_per_cm3": 5.55, "volume_Å3_per_atom": 25.18, "magnetic_order": "none", "dimensions_of_bonding": 3, "is_polar": false, "nearest_neighbours_Å": {"Y–Se": 2.86, "Ca–Se": 2.94, "La–Se": 3.0}, "neighbours": {"Ca": "6 Se (2 at 2.94 and 4 at 2.95 Å) [CaSe₆ octahedron]", "La": "6 Se (2 at 3.00 and 4 at 3.01 Å) [LaSe₆ octahedron, angles 87 to 93°]", "Y1": "6 Se at 2.86 Å [YSe₆ octahedron]", "Y2": "6 Se (4 at 2.92 and 2 at 2.93 Å) [YSe₆ octahedron]", "Se1": "3 Y (2 at 2.86 and 1 at 2.93 Å), 1 Ca at 2.94 Å and 2 La at 3.01 Å", "Se2": "3 Y (1 at 2.86 and 2 at 2.92 Å), 2 Ca at 2.95 Å and 1 La at 3.00 Å"}, "lowest_mixture_of_other_formulas": [{"formula": "LaYSe2", "space_group": "R-3m", "share_of_atoms": 0.5, "formation_energy_eV_per_atom": -2.164, "structure_is_by_analogy": true}, {"formula": "CaY2Se3", "space_group": "P-3m1", "share_of_atoms": 0.375, "formation_energy_eV_per_atom": -2.143, "structure_is_from": "OQMD"}, {"formula": "CaSe", "space_group": "Fm-3m", "share_of_atoms": 0.125, "formation_energy_eV_per_atom": -2.337, "structure_is_from": "the Materials Project"}], "energy_above_that_mixture_meV_per_atom": 22}, "notes_on_the_results": {"notes": ["Through its 6 Se, Ca shares edges with 2 Ca, 4 La and 6 Y, and corners with 6 Y. Through its 6 Se, La shares edges with 4 Ca, 2 La and 6 Y, and corners with 6 Y. Through its 6 Se, Y1 shares edges with 4 Ca, 2 La and 6 Y, and corners with 6 La. Through its 6 Se, Y2 shares edges with 2 Ca, 4 La and 6 Y, and corners with 6 Ca.", "No lower state came from starting with parallel or opposed spins."], "on_the_method": {"known_error": "On compounds with a large volume per atom in our tests, it missed measured formation enthalpies by 0.06 eV per atom and volumes by 1.7% on average. Its competing phases and elements may have used any of our builds. Put on one zero, their energies agreed within 0.13 meV per atom in nine of ten, but about one magnetic run in fifty ended in another state."}}, "run_times": {"relaxation_and_ground_state": ["The learned potential PET-MAD, first guess at the structure, which DFT may not use (8 atoms): 12 s on 4 vCPUs (AMD EPYC).", "r²SCAN+rVV10 single point, 4 runs (8 atoms): from 12 s (48 k-points, spin-polarised) to 14 s (200 k-points, light settings) on 4 vCPUs (AMD EPYC), summing to 52 s.", "r²SCAN+rVV10 single point, 8 runs: from 7 s (8 atoms, 144 k-points, spin-polarised, light settings) to 16 s (16 atoms, 100 k-points, spin-polarised, light settings) on 16 vCPUs (AMD EPYC), summing to 95 s.", "r²SCAN+rVV10 relaxation (8 atoms, 200 k-points, 5 steps): 12 s on 16 vCPUs (AMD EPYC).", "r²SCAN+rVV10 single point with band energies (8 atoms, 240 k-points, bands at 324 k-points): 14 s on 16 vCPUs (AMD EPYC).", "Together these used 37 vCPU-minutes."]}}